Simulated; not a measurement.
{"reaction": "GaH2(SiH3) → GaH2 + SiH3", "what": "Loss of SiH3 from dihydrido(silyl)gallium as a radical, in the gas", "ligands": {"SiH3": "silyl"}, "about": "Each species is calculated as one uncharged molecule in vacuum, in its lowest form found, whatever its form in a real solid, liquid or vapour. Molecules are chosen to fill series, and some have never been made.", "series": ["Loss of SiH3 from MH2(SiH3) as a radical, in the gas", "Loss of X from GaH2X as a radical, in the gas", "Loss of SiH3 from Ga(SiH3)Z2 as a radical, in the gas"], "method": {"program": "The DFT code, in Gaussian basis sets, with all electrons and scalar relativity (X2C).", "structures": "Shapes, conformers and spins were searched with the learned potential OrbMol-v2. The lowest few of each spin were then relaxed in PBE0-D3(BJ), which also gave the harmonic vibrations. That used x2c-TZVPPall on C and H, and the energies' basis on other atoms.", "energies": "Single points on those structures, each with a search for lower electronic states, in x2c-TZVPPall (quadruple zeta from K on) with added diffuse functions, and with no counterpoise correction. Open shells are unrestricted, and so is a singlet where that lowers it. Each species has the spin that is lowest in ωB97M-V, which is the main method. ωB97M(2) is a double hybrid.", "CCSD(T)": "On restricted Hartree–Fock orbitals, in x2c-TZVPPall, plus MP2's change on going to x2c-QZVPPall with added diffuse functions. Hf to Hg instead have cc-pwCVTZ-PP and cc-pwCVQZ-PP, with core potentials. The valence is correlated, with any shells just under it, and the rest is frozen. It isn't extrapolated to a complete basis.", "thermal_terms": "An ideal gas at 1 bar, of rigid rotors with PBE0-D3(BJ)'s unscaled harmonic vibrations. The entropy of modes under about 100 cm⁻¹ is damped by Grimme's formula. Only one conformer counts, so entropies and free energies of floppy molecules are rough. All the methods share these terms, and the spin–orbit shift.", "charges_and_bond_orders": "Intrinsic charges and spin populations come from the DFT code's own form of intrinsic atomic orbitals, and bond orders are Wiberg–Mayer indices in similar orbitals.", "spin_orbit_coupling": "Only degenerate radicals' first-order lowering is counted, from their PBE0 orbitals, or for a free atom from the DFT code's built-in PBE atom."}, "check_against_measurements": "This reaction counts as unchecked, as the check had too few cases like it. On 36 measured main-group bond enthalpies (nearly all to H, halogens or alkyls, and none of them to Ga or In), ωB97M-V is off by a mean of 10 kJ/mol (3.1%), and passes the marks that were set beforehand.", "check_of_the_search": "Of 139 random reactions that were searched again, with 2.5 times the effort and other random starts, 0 of 263 species and 2 of 32 saddles came out over 4 kJ/mol lower. The largest fall in a barrier was 41 kJ/mol (13%). The reaction enthalpies moved by a mean of 0.1 kJ/mol (0.04%). That leaves out 1 whose repeat hadn't ended.", "products_less_reactants": {"enthalpy_at_298_K_kJ_per_mol": {"ωB97M-V": 288.1, "PBE0-D3(BJ)": 280.1, "r²SCAN-D4": 270.5, "ωB97M(2)": 289.8, "CCSD(T)": 289.8}, "agreement": "The 5 values agree on its sign. They span 19 kJ/mol, or 7% of ωB97M-V's.", "its_parts_kJ_per_mol": {"ωB97M-V electronic energy": 299.4, "spin–orbit shift": 0.0, "PBE0-D3(BJ) zero-point energy": -15.1, "heating to 298 K": 3.8}, "PBE0-D3(BJ)_entropy_at_298_K_J_per_mol_K": 139, "ωB97M-V_Gibbs_energy_at_1_bar_kJ_per_mol": {"298 K": 247, "500 K": 218, "700 K": 190}, "D3(BJ)_dispersion's_part_of_PBE0's_value_kJ_per_mol": 4.3}, "the_broken_bond_in_PBE0-D3(BJ)": {"ligand": "SiH3", "distances_Å": {"Ga–Si": 2.401}, "bond_order": 0.99, "relaxed_force_constant_N_per_m": 137, "ligand's_intrinsic_charge_e": -0.08, "ligand's_Bader_charge_e": -0.11, "electronic_energy_to_part_the_unrelaxed_fragments_kJ_per_mol": 294, "their_relaxation_afterwards_kJ_per_mol": {"the rest": -1, "the ligand": -2}}, "ceilings_on_the_rate": {"method": "A rough ceiling, as no path was searched: the equilibrium constant, times the rate at which the two products would rejoin if every collision of hard spheres 5 Å across did so, and at most kT/h. A barrier to rejoining, a change of spin or the need to line up makes the real rate lower, perhaps by powers of ten. It's the forward rate alone, in the high-pressure limit, so a small molecule at a reactor's pressure can be far slower, and a surface far faster. The rates aren't checked against measurements, and an error of 10 kJ/mol changes one 8-fold at 300 °C. The methods share their entropies, whose error can be tenfold too, and isn't in the spread.", "200 °C": {"log10_of_the_rate_per_s": {"ωB97M-V": -14.6, "PBE0-D3(BJ)": -13.7, "r²SCAN-D4": -12.6, "ωB97M(2)": -14.8, "CCSD(T)": -14.8}, "spread_across_methods_in_powers_of_ten": 2.1, "in_ωB97M-V": {"set_by": "the products' parting", "ΔH_kJ_per_mol": 287, "log10_of_the_prefactor_of_exp(−ΔH/RT)_per_s": 17.1}}, "300 °C": {"log10_of_the_rate_per_s": {"ωB97M-V": -9.0, "PBE0-D3(BJ)": -8.3, "r²SCAN-D4": -7.4, "ωB97M(2)": -9.2, "CCSD(T)": -9.2}, "spread_across_methods_in_powers_of_ten": 1.8, "in_ωB97M-V": {"set_by": "the products' parting", "ΔH_kJ_per_mol": 286, "log10_of_the_prefactor_of_exp(−ΔH/RT)_per_s": 17.0}}, "400 °C": {"log10_of_the_rate_per_s": {"ωB97M-V": -5.2, "PBE0-D3(BJ)": -4.6, "r²SCAN-D4": -3.8, "ωB97M(2)": -5.3, "CCSD(T)": -5.3}, "spread_across_methods_in_powers_of_ten": 1.5, "in_ωB97M-V": {"set_by": "the products' parting", "ΔH_kJ_per_mol": 285, "log10_of_the_prefactor_of_exp(−ΔH/RT)_per_s": 16.9}}}, "species": [{"species": "GaH2(SiH3)", "name": "dihydrido(silyl)gallium", "formula": "H5GaSi", "spin": "singlet", "starts_relaxed": {"by the learned potential": 24, "by DFT, until clearly higher": 3}, "in_PBE0-D3(BJ)": {"bonds_to_the_centre": [{"ligand": "H", "count": 2, "distances_Å": {"Ga–H": 1.558}, "bond_order": 0.95, "relaxed_force_constant_N_per_m": 222, "ligand's_intrinsic_charge_e": -0.15}, {"ligand": "SiH3", "count": 1, "distances_Å": {"Ga–Si": 2.401}, "bond_order": 0.99, "relaxed_force_constant_N_per_m": 137, "ligand's_intrinsic_charge_e": -0.08}], "angles_degrees": {"H–Ga–H": [118], "H–Ga–Si": [121]}, "centre's_charge_e": {"intrinsic": 0.37, "Bader": 0.89}, "dipole_moment_D": 0.13, "highest_filled_level_eV": -7.63, "orbital_gap_eV": 5.5, "zero_point_energy_kJ_per_mol": 96.9, "entropy_at_298_K_J_per_mol_K": 303, "strongest_harmonic_infrared_bands_[cm⁻¹,km/mol]": [[753, 362], [867, 106], [1963, 425], [2186, 62], [2208, 181]], "atoms_Å": "Ga 0.000 0.000 0.000; H -0.693 -0.624 -1.248; H -0.582 -0.336 1.406; Si 1.939 1.397 -0.226; H 1.997 2.088 -1.542; H 2.017 2.428 0.845; H 3.156 0.542 -0.113"}}, {"species": "GaH2", "name": "gallium dihydride", "formula": "H2Ga", "spin": "doublet", "⟨S²⟩_in_ωB97M-V": 0.752, "starts_relaxed": {"by the learned potential": 8, "by DFT, until clearly higher": 3}, "in_PBE0-D3(BJ)": {"bonds_to_the_centre": [{"ligand": "H", "count": 2, "distances_Å": {"Ga–H": 1.58}, "bond_order": 0.95, "relaxed_force_constant_N_per_m": 196, "ligand's_intrinsic_charge_e": -0.14}], "angles_degrees": {"H–Ga–H": [121]}, "centre's_charge_e": {"intrinsic": 0.29, "Bader": 0.75}, "centre's_intrinsic_spin_population": 0.84, "dipole_moment_D": 0.19, "highest_filled_level_eV": -5.59, "orbital_gap_eV": 3.2, "zero_point_energy_kJ_per_mol": 26.4, "entropy_at_298_K_J_per_mol_K": 225, "strongest_harmonic_infrared_bands_[cm⁻¹,km/mol]": [[737, 116], [1803, 93], [1872, 370]], "atoms_Å": "Ga 0.000 0.000 0.000; H -1.482 -0.367 0.408; H 0.833 -0.936 -0.963"}}, {"species": "SiH3", "name": "silyl radical", "formula": "H3Si", "smiles": "[SiH3]", "spin": "doublet", "⟨S²⟩_in_ωB97M-V": 0.751}], "run_times": ["search over shapes, conformers and spins, with the learned potential OrbMol-v2, 3 runs (3 to 7 atoms): 11 to 23 s each on 4 vCPUs (AMD EPYC).", "PBE0-D3(BJ) relaxations and vibrations, in the DFT code, 3 runs (3 to 7 atoms): 9 to 174 s each on 4 vCPUs (AMD EPYC).", "single points in four functionals, with PBE0's charges and bond orders, in the DFT code, 3 runs (3 to 7 atoms): 11 to 44 s each on 4 vCPUs (AMD EPYC).", "CCSD(T) in a triple-zeta basis, and MP2 in a quadruple-zeta one, in the DFT code (7 atoms): 11 s on 8 vCPUs (AMD EPYC).", "CCSD(T) in a triple-zeta basis, and MP2 in a quadruple-zeta one, in the DFT code, 2 runs (3 to 4 atoms): 4 to 11 s each on 4 vCPUs (AMD EPYC).", "PBE0-D3(BJ) single points of the two unrelaxed fragments, in the DFT code (3 atoms): 10 s on 4 vCPUs (AMD EPYC)."]}